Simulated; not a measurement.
{"material": "amorphous SiO₂/largely crystalline HfO₂ with an oxide layer of 50% La and 50% Sc", "family": "dipole layers between amorphous silica and largely crystalline hafnia", "design": {"dopant": "La", "codopant": "Sc", "share": 50}, "added_cations_1e14_per_cm2": {"La": 3.63, "Sc": 3.63}, "method": "Learned potentials made this structure. NEP89 quenched the two films, and PET-MAD relaxed them, and then, with every mass set to 25 u, melted the middle of the stack at 5000 K, held it at 3200 K for 4.5 ps, cooled it to 1400 K in 9 ps and then to 100 K, and relaxed it. r²SCAN at 500 eV (PAW, Γ point, dipole correction) then relaxed it for up to 12 steps, towards 0.12 eV/Å. Atoms tagged 0 stayed where the potentials put them, and those tagged 2 moved as one body. The undoped stacks' and crystalline oxides' values were calculated beforehand in the DFT code, with the same PAW files. A threshold shift is the vacuum step of a blank, which is the same stack with a layer of HfO₂, less this stack's.", "check_against_measurements": "This method missed its check: for six elements, differences between mean shifts were 0.32 V off, where 0.25 was allowed and predicting no change gives 0.44. That supports a large change's direction, and not its size. The other quantities are unchecked. Measured with Sc alone, in other stacks: −0.05 V for a whole film of its oxide, with fixed charge taken out (Adachi et al., ECS Transactions 11(4), 157, 2007).", "limits": "There is no silicon channel, gate metal or fixed charge, and the layer was put at the interface by hand. The potentials have no explicit long-range electrostatics. PET-MAD's energies favour large dipoles more than r²SCAN's do, so it probably exaggerates differences between layers. The slab's free faces can set its gap. The melt's height is fixed by an assumed volume for each oxide, which the added thickness mostly repeats.", "note": "This is one small glass. Its step scatters from glass to glass by 0.6 to 1.2 V, depending on the layer, so only the mean of many is a prediction. A state's shares are as the DFT code divides it among the atoms, and another division would give other shares.", "zero_of_the_shifts": "The blank only adds HfO₂ to HfO₂, which should shift nothing, yet its vacuum step lies 0.26 ± 0.05 V from that of the stack with no layer, for an unknown cause. So the zero of these shifts is unsure by about that much, and those from the blank were mostly more negative than the measured ones.", "threshold_shift_of_all_cells_V": {"mean": -0.437, "standard_error": 0.065, "cells": 128, "mean_from_the_stack_with_no_layer": -0.172}, "r2SCAN": {"vacuum_step_hafnia_less_silica_eV": 0.212, "slab_gap_eV": 3.608, "highest_filled_state_shares": {"O": 0.94, "Si": 0.0, "Hf": 0.03, "Sc": 0.01, "La": 0.02}, "lowest_empty_state_shares": {"O": 0.66, "Si": 0.24, "Hf": 0.03, "Sc": 0.03, "La": 0.04}, "threshold_shift_V": -0.986, "largest_force_left_eV_per_angstrom": 0.323, "dopants": {"La": {"effective_coordination_number": 5.53, "oxygen_bond_angstrom": 2.426, "share_of_its_oxygens_on_Si": 0.5, "share_of_its_oxygens_on_Hf": 0.68}, "Sc": {"effective_coordination_number": 5.35, "oxygen_bond_angstrom": 2.07, "share_of_its_oxygens_on_Si": 0.25, "share_of_its_oxygens_on_Hf": 0.8}}, "Si_O_Si_bridges": 40, "oxygens_on_one_Si": 15, "O_O_bonds": 0}, "structure_from_the_learned_potentials": {"cell_angstrom": [10.5, 10.5, 29.0], "elements": "O O O O O O Si O O O O Si O Si O O O O O O Si Si O O O Si O O Si Si O O Si O O O Si Si O O O Si O Si O Si O O O O O Si Si Si O O Si Si O Si O Si O Si O O O Si O O O Si O O O Hf O O O Hf Hf Hf O O O Hf Hf O O O O O O O O O O O Hf O O Hf O Hf O Hf O O Hf Hf O O Hf O O Hf Hf Hf O O O O O Hf Hf Hf O O O O O O Hf O O O Hf Hf O O Hf Hf O O O Sc O Sc O O La O O La O Sc O O Sc O O O La La", "tags": "10001101011011010100010001101011110100110100101110011000110110110010001012112222121121221212222111111221211221212112211222212111121221121112221211111111111111111111", "positions_angstrom": [[0.195, 9.684, 15.746], [0.661, 9.747, 8.194], [6.392, 0.08, 5.93], [7.056, 6.276, 7.819], [9.598, 10.426, 11.386], [6.4, 4.751, 9.684], [3.548, 4.322, 8.441], [9.98, 7.823, 11.93], [1.014, 5.761, 5.572], [2.684, 8.076, 8.919], [10.384, 4.974, 12.028], [2.032, 4.522, 5.87], [3.299, 7.486, 11.524], [6.204, 8.801, 9.839], [0.21, 8.219, 6.076], [8.733, 1.892, 9.472], [8.786, 9.761, 6.919], [3.7, 5.508, 9.666], [6.623, 9.384, 8.344], [3.448, 2.837, 9.089], [7.683, 5.137, 8.75], [7.122, 9.99, 14.818], [4.848, 4.446, 7.472], [6.923, 8.059, 5.994], [3.56, 4.6, 5.219], [0.016, 5.679, 9.418], [8.942, 3.125, 14.329], [0.083, 6.417, 7.983], [1.947, 9.522, 9.14], [8.781, 2.547, 7.944], [7.462, 8.411, 10.752], [0.023, 2.303, 11.388], [2.597, 2.672, 13.505], [7.271, 9.941, 16.432], [0.452, 0.403, 5.816], [9.032, 6.19, 13.717], [10.4, 6.648, 6.373], [6.131, 1.59, 6.497], [0.648, 4.186, 9.744], [5.805, 9.36, 14.081], [1.228, 3.154, 5.422], [0.707, 3.748, 11.344], [7.602, 1.926, 7.056], [0.953, 1.858, 6.383], [1.13, 6.535, 10.271], [5.069, 4.354, 5.865], [8.904, 5.669, 9.754], [5.442, 7.32, 9.604], [8.03, 1.977, 12.014], [2.431, 1.623, 6.992], [10.278, 2.245, 7.437], [0.233, 9.32, 11.82], [9.186, 1.48, 11.012], [3.51, 1.493, 8.184], [5.62, 2.829, 5.545], [5.017, 1.381, 7.65], [5.363, 5.881, 10.282], [7.703, 2.385, 13.569], [8.871, 6.285, 5.886], [2.668, 7.03, 10.175], [1.406, 9.498, 10.671], [7.275, 6.494, 6.228], [5.491, 5.778, 11.862], [10.358, 6.429, 12.758], [2.263, 4.556, 7.482], [8.531, 4.134, 7.812], [5.193, 9.712, 10.702], [10.399, 9.663, 6.749], [6.222, 5.468, 5.473], [3.064, 0.186, 8.994], [1.138, 6.635, 13.672], [7.186, 9.444, 6.809], [2.077, 3.553, 12.18], [3.96, 10.346, 23.769], [4.027, 6.74, 20.175], [9.114, 2.902, 19.606], [9.197, 2.7, 21.768], [7.456, 7.906, 23.724], [7.462, 10.349, 23.772], [5.708, 3.947, 23.352], [3.661, 5.626, 18.599], [7.459, 1.289, 22.246], [5.651, 6.236, 18.076], [7.532, 1.517, 20.139], [3.958, 2.654, 23.719], [9.331, 4.826, 15.211], [3.963, 6.534, 22.246], [9.21, 0.17, 21.958], [0.496, 4.529, 16.304], [3.957, 5.097, 23.777], [7.358, 1.008, 14.332], [2.203, 2.693, 21.766], [0.463, 5.093, 23.781], [9.204, 7.947, 21.766], [5.712, 0.171, 21.954], [7.43, 6.8, 20.109], [3.305, 1.334, 13.027], [2.233, 7.159, 18.169], [0.438, 6.066, 18.036], [0.486, 2.069, 19.807], [5.735, 6.442, 14.597], [5.712, 9.199, 23.344], [5.705, 2.697, 21.763], [1.291, 8.244, 14.905], [7.458, 5.098, 23.781], [7.643, 5.609, 18.422], [4.22, 3.942, 19.435], [0.453, 2.651, 23.722], [9.206, 3.948, 23.356], [5.638, 8.049, 19.532], [5.711, 5.418, 21.962], [3.926, 1.492, 20.072], [7.459, 6.537, 22.251], [3.624, 5.464, 16.48], [5.168, 8.544, 17.462], [2.213, 9.196, 23.344], [0.463, 6.531, 22.249], [5.697, 2.584, 19.67], [9.017, 7.206, 18.072], [2.219, 7.943, 21.759], [7.452, 2.655, 23.724], [3.966, 7.904, 23.717], [9.211, 5.421, 21.969], [4.68, 7.197, 16.076], [3.959, 1.285, 22.244], [2.043, 8.579, 19.692], [0.349, 9.467, 20.214], [9.356, 9.773, 18.08], [8.928, 1.946, 17.892], [0.468, 7.902, 23.716], [1.893, 4.564, 18.457], [2.211, 5.415, 21.959], [9.21, 9.2, 23.349], [5.867, 1.517, 18.017], [7.185, 3.964, 19.42], [0.461, 10.342, 23.775], [9.196, 8.459, 19.729], [2.347, 3.776, 16.184], [0.392, 6.916, 19.961], [2.208, 0.167, 21.955], [0.458, 1.283, 22.249], [2.209, 3.947, 23.352], [0.108, 7.09, 16.158], [5.712, 7.946, 21.759], [4.03, 9.263, 19.728], [7.603, 0.419, 18.232], [6.478, 3.419, 13.582], [5.182, 4.789, 13.614], [7.233, 9.311, 19.507], [1.131, 9.401, 13.167], [3.837, 9.68, 12.511], [3.555, 3.79, 14.32], [8.32, 8.919, 14.44], [4.055, 0.097, 17.746], [7.945, 5.226, 16.438], [9.124, 8.63, 16.436], [9.557, 4.716, 18.818], [2.597, 2.241, 17.427], [2.4, 2.794, 19.602], [1.554, 2.51, 14.764], [3.237, 8.309, 15.241], [1.959, 9.952, 18.161], [0.434, 0.9, 17.276], [7.232, 7.632, 12.811]]}, "structure_after_r2SCAN": {"cell_angstrom": [10.5, 10.5, 29.0], "elements": "O O O O O O Si O O O O Si O Si O O O O O O Si Si O O O Si O O Si Si O O Si O O O Si Si O O O Si O Si O Si O O O O O Si Si Si O O Si Si O Si O Si O Si O O O Si O O O Si O O O Hf O O O Hf Hf Hf O O O Hf Hf O O O O O O O O O O O Hf O O Hf O Hf O Hf O O Hf Hf O O Hf O O Hf Hf Hf O O O O O Hf Hf Hf O O O O O O Hf O O O Hf Hf O O Hf Hf O O O Sc O Sc O O La O O La O Sc O O Sc O O O La La", "tags": "10001101011011010100010001101011110100110100101110011000110110110010001012112222121121221212222111111221211221212112211222212111121221121112221211111111111111111111", "positions_angstrom": [[0.023, 10.215, 15.444], [0.661, 9.747, 8.194], [6.392, 0.08, 5.93], [7.056, 6.276, 7.819], [9.483, 10.512, 11.276], [6.376, 4.774, 9.66], [3.548, 4.322, 8.441], [9.929, 7.929, 11.86], [1.014, 5.761, 5.572], [2.646, 8.082, 8.891], [10.428, 5.089, 12.072], [2.032, 4.522, 5.87], [3.222, 7.577, 11.503], [6.232, 8.679, 9.782], [0.21, 8.219, 6.076], [8.715, 1.937, 9.45], [8.786, 9.761, 6.919], [3.669, 5.508, 9.648], [6.623, 9.384, 8.344], [3.448, 2.837, 9.089], [7.683, 5.137, 8.75], [6.796, 10.325, 14.603], [4.848, 4.446, 7.472], [6.923, 8.059, 5.994], [3.56, 4.6, 5.219], [-0.006, 5.699, 9.42], [8.616, 3.092, 14.287], [0.083, 6.417, 7.983], [1.939, 9.525, 9.125], [8.781, 2.547, 7.944], [7.496, 8.019, 10.488], [-0.089, 2.418, 11.46], [2.482, 2.883, 13.482], [7.063, 10.478, 16.169], [0.452, 0.403, 5.816], [8.891, 6.314, 13.596], [10.4, 6.648, 6.373], [6.131, 1.59, 6.497], [0.61, 4.208, 9.739], [5.504, 9.417, 14.179], [1.228, 3.154, 5.422], [0.664, 3.83, 11.347], [7.602, 1.926, 7.056], [0.953, 1.858, 6.383], [1.102, 6.566, 10.256], [5.069, 4.354, 5.865], [8.896, 5.65, 9.753], [5.291, 7.346, 9.41], [7.873, 2.102, 11.883], [2.431, 1.623, 6.992], [10.278, 2.245, 7.437], [0.127, 9.427, 11.716], [9.106, 1.587, 11.002], [3.51, 1.493, 8.184], [5.62, 2.829, 5.545], [5.017, 1.381, 7.65], [5.342, 5.945, 10.179], [7.387, 2.579, 13.367], [8.871, 6.285, 5.886], [2.636, 7.053, 10.164], [1.353, 9.58, 10.623], [7.275, 6.494, 6.228], [5.434, 5.976, 11.751], [10.296, 6.568, 12.766], [2.263, 4.556, 7.482], [8.531, 4.134, 7.812], [5.441, 9.523, 10.906], [10.399, 9.663, 6.749], [6.222, 5.468, 5.473], [3.064, 0.186, 8.994], [1.038, 6.91, 13.687], [7.186, 9.444, 6.809], [2.107, 3.604, 12.023], [3.603, 11.125, 23.391], [3.689, 7.496, 19.766], [8.777, 3.609, 19.242], [8.839, 3.479, 21.389], [7.099, 8.685, 23.345], [7.105, 11.128, 23.393], [5.35, 4.726, 22.973], [3.345, 6.396, 18.171], [7.102, 2.068, 21.868], [5.344, 6.955, 17.628], [7.197, 2.249, 19.752], [3.601, 3.432, 23.34], [8.856, 4.902, 15.068], [3.605, 7.312, 21.867], [8.852, 0.948, 21.579], [0.083, 4.975, 15.996], [3.6, 5.876, 23.399], [6.652, 1.266, 13.936], [1.845, 3.472, 21.388], [0.105, 5.872, 23.403], [8.847, 8.726, 21.388], [5.354, 0.949, 21.576], [7.028, 7.543, 19.752], [3.163, 1.468, 13.228], [1.869, 7.902, 17.776], [0.081, 6.744, 17.768], [0.143, 2.816, 19.45], [5.641, 6.751, 14.378], [5.355, 9.978, 22.965], [5.348, 3.476, 21.385], [1.102, 8.655, 14.825], [7.1, 5.877, 23.403], [7.288, 6.313, 18.109], [3.904, 4.696, 18.979], [0.095, 3.43, 23.344], [8.849, 4.727, 22.978], [5.306, 8.824, 19.176], [5.354, 6.197, 21.583], [3.586, 2.261, 19.694], [7.102, 7.316, 21.873], [3.308, 6.182, 16.054], [4.839, 9.278, 17.123], [1.856, 9.974, 22.966], [0.106, 7.31, 21.871], [5.352, 3.328, 19.29], [8.628, 7.914, 17.746], [1.861, 8.721, 21.381], [7.095, 3.434, 23.346], [3.609, 8.683, 23.339], [8.854, 6.2, 21.591], [4.61, 7.88, 15.691], [3.602, 2.063, 21.866], [1.713, 9.333, 19.314], [0.027, 10.202, 19.869], [9.085, 10.514, 17.737], [8.612, 2.7, 17.484], [0.111, 8.68, 23.338], [1.583, 5.3, 18.045], [1.854, 6.194, 21.581], [8.853, 9.979, 22.971], [5.571, 2.238, 17.641], [6.847, 4.695, 19.12], [0.103, 11.121, 23.396], [8.867, 9.221, 19.375], [2.03, 4.465, 15.888], [0.044, 7.664, 19.608], [1.85, 0.946, 21.577], [0.101, 2.062, 21.87], [1.851, 4.726, 22.973], [-0.221, 7.656, 15.952], [5.355, 8.725, 21.381], [3.695, 10.04, 19.372], [7.303, 1.148, 17.884], [6.362, 3.802, 13.33], [5.0, 5.116, 13.531], [6.917, 10.068, 19.168], [1.006, 9.649, 13.039], [3.66, 9.814, 12.517], [3.422, 4.049, 14.239], [8.079, 9.411, 14.145], [3.725, 0.852, 17.389], [7.533, 5.599, 16.219], [8.906, 9.275, 16.155], [9.214, 5.439, 18.536], [2.272, 2.96, 17.133], [2.058, 3.546, 19.236], [1.267, 2.98, 14.571], [3.062, 8.841, 14.848], [1.63, 10.697, 17.787], [0.121, 1.622, 16.807], [7.122, 7.824, 12.675]]}, "run_times": ["melt and quench of 2 cells with the learned potential PET-MAD, 64 runs (164 atoms): 2,180 to 5,998 s each on 4 vCPUs (AMD EPYC, Intel Xeon).", "r²SCAN relaxation, 128 runs (164 atoms): 141 to 934 s each on 16 vCPUs (AMD EPYC, Intel Xeon).", "HSE06 single point, 4 runs (164 atoms): 595 to 769 s each on 16 vCPUs (AMD EPYC, Intel Xeon)."]}